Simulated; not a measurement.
{"property": "formation energy and charge levels of a defect in a 2D semiconductor or insulator", "host": "monolayer SnSe (puckered)", "formula": "SnSe", "defect": "Ag on a site of Sn", "symbol": "Ag_Sn", "series": ["Atoms on a site of Sn, in monolayer SnSe, with what is put in changing", "Monolayers with Ag on the site of a cation, with the host changing"], "method": "Plane-wave PAW DFT in our DFT code, on a free-standing monolayer that repeats only in its plane, with no symmetry and no vibrations. r²SCAN+rVV10 made 76 rough relaxations in a cell of 48 sites at one k-point, from different sites, remade bonds, random moves and net spins, and from the lowest neutral shapes among 120 relaxations in a learned potential. The search had no starts from the learned potential PET-MAD. In 3,051 other cases its starts gave a neutral form over 0.1 eV (4% of a typical gap) below the other first starts' in 1.0%, and such a form of another defect in 2.4%. That test covered only neutral states. r²SCAN+rVV10 relaxed the lowest few at each charge in the main cell of 100 sites at Γ, and HSE06, which has no dispersion here, relaxed the lowest few of those, and each charge's shape at the next. r²SCAN+rVV10 also tried HSE06's lowest. rev-vdW-DF2 relaxed only r²SCAN+rVV10's lowest, or failing that HSE06's. Each of these three functionals has its own lattice, which is held. Forces were brought under 0.025 eV/Å. The charges from −2 to +2 were tried. The screened hybrid is a single point on HSE06's structure. It is r²SCAN with a share of exact exchange that follows the sheet's calculated screening, from 7% at short range to 100% at long range. Spin–orbit coupling is only in the values that name it, which are single points with any moment along the normal. Each listed charge's lowest state in the main cell was tested by our DFT code's search for lower electronic states. A charged cell is corrected to a lone defect by our own form of the dielectric-slab correction (after Komsa and others, Phys. Rev. X 4, 031044), with r²SCAN+rVV10's static polarisabilities and the far atoms' potentials.", "lab_check_and_known_error": "This kind missed its lab check for levels, sites and ionisation energies, and passed it for the type of doping. The levels were measured by tunnelling in Mo and W dichalcogenides on substrates, while these sheets are free, and are themselves uncertain by 0.1 to 0.35 eV. With spin–orbit shifts added, HSE06's one-electron levels missed 21 measured depths by 0.30 eV on average (14% of the gap, against a mark of 10%), mostly by being shallower, and ordered 87% of clearly different pairs rightly. Its charge transition levels missed 12 by 0.29 eV (15%), the screened hybrid's by 0.27 (14%), and both ordered only 55% rightly. HSE06 had the measured type of doping in 24 of 26 cases, and the site, shape or spin in 10 of 14, some of them measured on thicker crystals, and two hosts' ionisation energies missed by 3% on average. Before doubtful measurements were set aside those were 25 of 29, 10 of 15 and, for three hosts, 6%. No formation energy was checked against a measurement. In r²SCAN+rVV10, and mostly in Mo and W dichalcogenides, a cell about twice as large moved formation energies and levels by 0.02 eV on average (under 1% of the mean energy or gap), though a shallow carrier's can move by 0.2. In that functional VASP repeated 49 formation energies to 0.02 eV on average (0.7% of their mean size), and 99 levels to under 0.01 eV (0.3% of the gap). In 59 cases from across this kind, a search with three times the starts found an HSE06 state that was over 0.1 eV lower (4% of a typical gap) at 10 of 195 charges, by up to 0.85 eV, though at none in a Mo or W dichalcogenide.", "definitions": "A defect counts as named while its guests stay near their sites and no other atom leaves its own by most of a bond. Other defects of the same atoms, such as swaps, weren't searched in full. Charge transition levels are thermodynamic, between the lowest shapes and spins found at each charge, and include the weakly screened energy of charging a sheet in vacuum. Of the band gaps, only the screened hybrid's and G₀W₀'s have that energy too, so a level just beyond another method's edge (a negative depth) can be inside a free sheet's gap. The screened hybrid's depths can be a few tenths of an eV too large, as its gap is mostly wider than G₀W₀'s and lacks spin–orbit coupling. A substrate or a dielectric would narrow the gap, and make donors and acceptors shallower. A carrier spreads over the cell if its mean weight on the outer half of the atoms is over 60% of that on all. A charge that is only such a carrier isn't counted, and a method that doesn't hold a charge has no value for its levels. A defect that is positive at mid-gap acts as a donor, and one that is negative as an acceptor, while a neutral one may still be a deep trap. There two charges are given where a level lies within 0.1 eV, and a neutral defect's spread carrier counts as given up. The screening length is 2π times the in-plane polarisability. One-electron levels are Kohn–Sham eigenvalues above that method's valence band, aligned by the far atoms with no charge correction. They're among the ten bands on either side of the last filled one, less those that spread over the cell. Without spin or spin–orbit coupling each holds two electrons. HSE06's solid reservoirs have r²SCAN+rVV10's cells, which are scaled to its own minimum unless they hold layers, chains or molecules. In a limit that is rich in one of the host's elements, the monolayer sets the other's, and no further compound is considered. A method in which the monolayer is unstable against its elements has no such limits. Heights count from the bent sheet, and nearest atoms are in Å from the defect's middle, with z along the normal. Moments are Hirshfeld's. A small v is a vacancy.", "notes": ["Ag_Sn(+1) is counted, in r²SCAN+rVV10 and the runs that start from it, with another shape. There: One Se lies 0.78 Å outwards and 0.90 Å sideways from a site of Se, with 2 Sn at 2.56 and 2.82 Å and 1 Ag at 2.68 Å. From it, that site's other neighbours are 1 Sn at 3.91 Å. One Ag lies 1.01 Å inwards and 0.46 Å sideways from a site of Sn, with 3 Se at 2.69 (×2) and 2.77 Å. From it, that site's other neighbours are 1 Se at 3.22 Å. Those two sites are 2.70 Å apart. Of the host's atoms, these have drawn together: Se–Sn from 3.36 to 2.91 Å. The sheet bends by 0.2 Å across the cell.", "At the charge +2, r²SCAN+rVV10 didn't hold a further hole at the defect.", "At the charge -2, r²SCAN+rVV10 didn't hold a further electron at the defect."], "host_values": {"lattice_constants_Å": {"HSE06": [4.196, 4.51], "r²SCAN+rVV10": [4.168, 4.492], "rev-vdW-DF2": [4.267, 4.393]}, "bonds_in_HSE06_Å": {"Sn–Se": [2.69, 2.82]}, "band_gap_eV": {"HSE06": 1.6, "screened hybrid": 2.19, "r²SCAN+rVV10": 1.39, "rev-vdW-DF2": 1.01, "r²SCAN+rVV10 with spin–orbit coupling": 1.3, "G₀W₀ from r²SCAN, on HSE06's structure": 2.22}, "valence_band_from_the_vacuum_eV": {"HSE06": -4.77, "screened hybrid": -5.08, "r²SCAN+rVV10": -4.65, "rev-vdW-DF2": -4.53, "r²SCAN+rVV10 with spin–orbit coupling": -4.64}, "static_screening_length_in_r²SCAN+rVV10_Å": 116.7, "carriers_trapped_by_the_perfect_sheet": {"about": "In the same cells and methods, the sheet with no defect was searched for a pair of holes or of electrons that traps itself, from joined atoms and broken bonds, and in HSE06 for a single carrier, from a few distortions. A positive depth means that they are lower trapped than in the band, and a negative one that the state is metastable. No barrier to trapping was calculated, and none of this was checked against a measurement.", "states": [{"carriers": "two electrons", "structure_in_HSE06": "Of the host's atoms, these have drawn together: Se–Sn from 3.37 to 2.87 Å, Se–Sn from 3.37 to 2.95 Å and Sn–Sn from 4.20 to 3.13 Å. Of the host's atoms, these have drawn apart: Se–Sn from 2.82 to 3.43 Å (×2). The sheet bends by 0.4 Å across the cell.", "transition": "(0/-2)", "below_the_conduction_band_eV": {"HSE06": -0.22, "screened hybrid": 0.1, "r²SCAN+rVV10": -0.31}}]}, "formation_energy_eV_per_formula_unit": {"HSE06": -0.79, "r²SCAN+rVV10": -0.65, "rev-vdW-DF2": -0.69}}, "formation_energy_when_neutral_eV": {"caution": "Some of these results are doubtful; see the notes after them.", "from fcc Ag and α-Sn": {"HSE06": 0.95, "r²SCAN+rVV10": 1.08, "rev-vdW-DF2": 1.09}, "on the two limits": "They are lower bounds, since a guest's own compounds with the host's elements may form first, which can raise them by several eV.", "Sn-rich, with Ag from fcc Ag": {"HSE06": 0.95, "r²SCAN+rVV10": 1.08, "rev-vdW-DF2": 1.09}, "Se-rich, with Ag from fcc Ag": {"HSE06": 0.16, "r²SCAN+rVV10": 0.43, "rev-vdW-DF2": 0.4}, "notes_on_the_results": {"caution": ["A carrier spreads over the cell, so this value depends on the cell's size. In r²SCAN+rVV10 it moves by +0.29 eV from Γ to the zone's boundary."]}}, "charge_with_the_Fermi_level_at_mid_gap": {"HSE06": "-1", "screened hybrid": "-1", "r²SCAN+rVV10": "-1", "rev-vdW-DF2": "-1"}, "charges_stable_within_the_gap": {"HSE06": [1, 0, -1], "screened hybrid": [1, 0, -1]}, "charge_transition_levels": [{"transition": "(+1/0)", "caution": "Some of these results are doubtful; see the notes after them.", "from_the_vacuum_eV": {"HSE06": -4.62, "screened hybrid": -4.7, "r²SCAN+rVV10": -4.81, "r²SCAN+rVV10 with spin–orbit coupling": -4.81}, "above_the_valence_band_eV": {"HSE06": 0.16, "screened hybrid": 0.39, "r²SCAN+rVV10": -0.16, "r²SCAN+rVV10 with spin–orbit coupling": -0.17}, "below_the_conduction_band_eV": {"HSE06": 1.44, "screened hybrid": 1.8, "r²SCAN+rVV10": 1.54, "r²SCAN+rVV10 with spin–orbit coupling": 1.47}, "notes_on_the_results": {"caution": ["A carrier spreads over the cell at one of the two charges, so this value depends on the cell's size. In r²SCAN+rVV10 it moves by +0.28 eV from Γ to the zone's boundary. At the charge +1, r²SCAN+rVV10 has another shape or spin than HSE06, and rev-vdW-DF2 starts from that."]}}, {"transition": "(0/-1)", "caution": "Some of these results are doubtful; see the notes after them.", "from_the_vacuum_eV": {"HSE06": -4.5, "screened hybrid": -4.59, "r²SCAN+rVV10": -4.41, "rev-vdW-DF2": -4.34, "r²SCAN+rVV10 with spin–orbit coupling": -4.41}, "above_the_valence_band_eV": {"HSE06": 0.27, "screened hybrid": 0.49, "r²SCAN+rVV10": 0.25, "rev-vdW-DF2": 0.19, "r²SCAN+rVV10 with spin–orbit coupling": 0.23}, "below_the_conduction_band_eV": {"HSE06": 1.33, "screened hybrid": 1.7, "r²SCAN+rVV10": 1.14, "rev-vdW-DF2": 0.82, "r²SCAN+rVV10 with spin–orbit coupling": 1.07}, "notes_on_the_results": {"caution": ["A carrier spreads over the cell, so this is a shallow, band-like level whose depth is mostly set by the cell's size, above all in the screened hybrid. In r²SCAN+rVV10 it moves by -0.30 eV from Γ to the zone's boundary."]}}], "agreement_of_the_methods": "HSE06, r²SCAN+rVV10 and rev-vdW-DF2 agree on the sign of the formation energy from the elements, and span 0.14 eV, or 13% of the largest. HSE06, screened hybrid, r²SCAN+rVV10 and rev-vdW-DF2 agree on its charge at mid-gap. From the vacuum, the 3 functionals' (+1/0) levels span 0.19 eV, or 12% of HSE06's gap. From the vacuum, the 4 functionals' (0/-1) levels span 0.25 eV, or 16% of HSE06's gap.", "states": [{"charge": 1, "method": "HSE06", "net_spin_μB": 0, "structure": "One Ag lies 1.05 Å inwards and 0.50 Å sideways from a site of Sn, with 3 Se at 2.62, 2.64 and 2.71 Å and 1 Sn at 3.40 Å. Of the host's atoms, these have drawn together: Se–Sn from 3.37 to 2.60 Å and Se–Sn from 3.37 to 2.85 Å. Of the host's atoms, these have drawn apart: Se–Sn from 2.82 to 3.93 Å. The sheet bends by 0.3 Å across the cell.", "Bader_charges_e": ["Ag +0.29"], "one_electron_levels_in_the_gap_eV": {"HSE06": ["1.29: empty, 51% on Se, 48% on Sn"], "r²SCAN+rVV10 with spin–orbit coupling": ["0.92 (×2): empty"]}, "charge_correction_eV": 0.4, "nearest_atoms": ["Ag 0.00 0.00 0.45", "Se -0.34 1.49 -1.69", "Se 2.09 -1.45 1.15", "Se -2.14 -1.45 1.24", "Se -2.00 3.12 1.79", "Se 2.09 3.14 1.25", "Sn -2.16 -1.84 -1.42", "Sn 2.14 -1.85 -1.48", "Sn -2.31 2.68 -0.68", "Se -0.02 -3.70 -1.27", "Sn 4.11 0.45 1.38", "Sn 0.00 -4.01 1.41", "Sn 2.14 3.00 -1.44"], "next_states_found": [{"higher_by_eV": {"HSE06": 0.03}, "net_spin_μB": 0, "structure": "One Se lies 0.68 Å outwards and 0.97 Å sideways from a site of Se, with 2 Sn at 2.55 and 2.84 Å and 1 Ag at 2.66 Å. From it, that site's other neighbours are 1 Sn at 4.11 Å. One Ag lies 1.05 Å inwards and 0.64 Å sideways from a site of Sn, with 3 Se at 2.66, 2.68 and 2.73 Å. From it, that site's other neighbours are 1 Se at 3.64 Å. Those two sites are 2.70 Å apart. Of the host's atoms, these have drawn together: Se–Sn from 3.37 to 2.87 Å. The sheet bends by 0.2 Å across the cell."}]}, {"charge": 0, "method": "HSE06", "net_spin_μB": 1, "structure": "One Ag lies 0.67 Å inwards and 0.60 Å sideways from a site of Sn, with 3 Se at 2.61 and 2.65 (×2) Å and 2 Sn at 3.38 Å.", "largest_moments_μB": ["Se 0.05"], "Bader_charges_e": ["Ag +0.29"], "holes_spread_over_the_cell": 1, "one_electron_levels_in_the_gap_eV": {"HSE06": [], "r²SCAN+rVV10 with spin–orbit coupling": []}, "nearest_atoms": ["Ag 0.00 0.00 0.77", "Se -0.01 1.06 -1.61", "Se 2.17 -1.38 1.39", "Se -2.18 -1.37 1.39", "Se 2.05 3.16 1.23", "Se -2.07 3.16 1.23", "Sn 2.11 -1.64 -1.28", "Sn -2.12 -1.64 -1.29", "Sn 0.00 -3.89 1.44", "Se -0.01 -3.55 -1.22", "Sn 4.14 0.56 1.45", "Sn -4.15 0.56 1.44", "Sn 2.06 2.84 -1.45", "Sn -2.07 2.84 -1.45"]}, {"charge": -1, "method": "HSE06", "net_spin_μB": 0, "structure": "One Ag lies 0.71 Å inwards and 0.57 Å sideways from a site of Sn, with 3 Se at 2.60 and 2.65 (×2) Å and 2 Sn at 3.37 Å.", "Bader_charges_e": ["Ag +0.29"], "one_electron_levels_in_the_gap_eV": {"HSE06": [], "r²SCAN+rVV10 with spin–orbit coupling": []}, "charge_correction_eV": 0.46, "nearest_atoms": ["Ag 0.00 0.00 0.65", "Se 0.00 1.03 -1.73", "Se 2.16 -1.39 1.31", "Se -2.17 -1.38 1.31", "Se -2.06 3.12 1.08", "Se 2.05 3.12 1.08", "Sn 2.11 -1.69 -1.35", "Sn -2.12 -1.69 -1.35", "Sn 0.00 -3.90 1.43", "Se 0.00 -3.58 -1.23", "Sn 4.14 0.54 1.38", "Sn -4.15 0.54 1.38", "Sn 2.07 2.79 -1.61", "Sn -2.08 2.79 -1.61"]}], "lowest_neutral_shapes_of_the_search": [{"method": "r²SCAN+rVV10, roughly, in the small cell", "above_the_lowest_eV": 0.0, "net_spin_μB": 1, "structure": "One Ag lies 0.87 Å inwards and 0.51 Å sideways from a site of Sn, with 3 Se at 2.58, 2.63 and 2.65 Å and 2 Sn at 3.34 and 3.38 Å."}, {"method": "r²SCAN+rVV10, roughly, in the small cell", "above_the_lowest_eV": 0.05, "net_spin_μB": 1, "structure": "One Ag lies 0.69 Å inwards and 0.34 Å sideways from a site of Sn, with 3 Se at 2.65 (×2) and 2.73 Å and 1 Sn at 3.36 Å."}], "run_times": ["r²SCAN+rVV10 single point in our DFT code (48 atoms): 23 s on 4 vCPUs (AMD EPYC).", "r²SCAN+rVV10 rough relaxations of the search, up to eight in turn, in our DFT code, 17 runs (48 atoms): 101 to 1,914 s each on 4 vCPUs (AMD EPYC 9755).", "relaxations with a learned potential, and not DFT (48 atoms): 7 s on one shared H100.", "r²SCAN+rVV10 single point in our DFT code, 5 runs (100 atoms): 43 to 198 s each on 16 vCPUs (AMD EPYC, AMD EPYC 9755).", "r²SCAN+rVV10 relaxation in our DFT code, 10 runs (100 atoms): 218 to 958 s each on 16 vCPUs (AMD EPYC 9755).", "HSE06 single point in our DFT code (100 atoms): 12 s on one H200.", "HSE06 relaxation in our DFT code, 9 runs (100 atoms): 15 to 33 s each on one H100.", "HSE06 search for a lower electronic state in our DFT code, 4 runs (100 atoms): 35 to 52 s each on one H100.", "r²SCAN+rVV10 search for a lower electronic state in our DFT code, 4 runs (100 atoms): 409 to 534 s each on 16 vCPUs (AMD EPYC 9755).", "screened hybrid single point in our DFT code (100 atoms): 36 s on one H200.", "screened hybrid single point with a search for a lower electronic state in our DFT code, 3 runs (100 atoms): 56 to 142 s each on one H100.", "rev-vdW-DF2 single point in our DFT code (100 atoms): 33 s on 16 vCPUs (AMD EPYC).", "rev-vdW-DF2 relaxation with a search for a lower electronic state in our DFT code, 3 runs (100 atoms): 208 to 436 s each on 16 vCPUs (AMD EPYC 9755).", "r²SCAN+rVV10 spin–orbit single point in our DFT code (100 atoms): 15 s on one H200.", "r²SCAN+rVV10 spin–orbit single point with a search for a lower electronic state in our DFT code, 3 runs (100 atoms): 20 to 35 s each on one H100."]}